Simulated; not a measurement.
{"formula": "PtAuZn6", "space_group": "C2/m", "property": "optical response and colour of a metal", "method": {"name": "r²SCAN", "program": "dft", "known_error": "In our tests on 21 metals, its reflectance near 633 nm missed the measured one by 4 percentage points in the median, but by 19 to 28 in copper, TiN and AuAl₂, and in an earlier test by 38 in VN."}, "notes": ["The spectrum is that of independent particles, without local fields or spin–orbit coupling. The free electrons' damping isn't calculated, but taken as 0.1 eV. The transitions between bands are smeared by 0.1 eV, and their lifetimes, which would smooth peaks and dips, are left out.", "A reflectance is a flat surface's at normal incidence, and the colour is that of its mirror reflection in daylight. They and ε are means over polarisations. The film is free-standing and has that mean ε, and the sunlight is AM1.5G. The sphere is far smaller than the wavelength, and a value for a range is a mean over photon energy.", "The lowest plasmon is taken as the first energy at which ε₁ rises through zero with an ε₂ under 2, or under 5 if that zero is sharp. The strongest peak of energy loss can lie far higher. Over 8 eV ε₁ often grazes zero, so the plasmon can be many eV wide, and another zero could have counted. Its energy hasn't been tested against measurement."], "values": {"unscreened_plasma_energy_of_free_electrons_eV": 7.24, "least_unscreened_plasma_energy_over_polarisations_eV": 6.69, "polarisation_of_plasmon_and_onset": "in the direction in which the crystal conducts best", "lowest_plasmon_eV": 12.14, "interband_onset_eV": null, "reflectance_percent": {"450 nm": 61, "550 nm": 72, "633 nm": 76, "650 nm": 76}, "permittivity_at_633_nm": {"ε1": -19, "ε2": 21}, "interband_ε2": {"0.5 eV": 42, "0.75 eV": 46, "1 eV": 40, "1.25 eV": 40, "1.5 eV": 35, "2 eV": 19, "3 eV": 13, "5 eV": 5.2}, "plasmonic_quality_−ε1/ε2_at_633_nm": 0.92, "colour_CIELAB": {"L*": 87, "a*": 1, "b*": 9, "C*": 9}, "sunlight_absorbed_by_an_opaque_piece_percent": 26, "daylight_through_a_10_nm_film_percent": 22, "width_of_hyperbolic_range_eV": 0.0, "absorption_of_a_small_sphere_in_water_um2_per_um3": {"400 to 700 nm": 15, "700 to 1350 nm": 2.8}, "mean_interband_ε2_from_800_to_2500_nm": 41}, "structure": {"cell": {"a": 11.78, "b": 4.574, "c": 4.804, "beta": 114.19}, "sites": [["Pt", "2a", 0, 0, 0], ["Au", "2d", 0, 0.5, 0.5], ["Zn", "4i", 0.1269, 0, 0.5919], ["Zn", "4i", 0.245, 0, 0.1845], ["Zn", "4i", 0.3743, 0, 0.8465]], "relaxed_in": "r²SCAN", "starting_structure": "a calculated one from the Alexandria database"}, "ground_state": {"method": "r²SCAN", "program": "dft", "energy_above_hull_meV_per_atom": 83, "magnetic_order": "none"}, "notes_on_the_results": {"notes": ["The free electrons' plasma energy is 7.24 eV (8.0 along b, 7.0 nearly perpendicular to the bc plane and 6.7 at 3° from c). The plasmon is given for light polarised in the direction in which the crystal conducts best. With the transitions between bands, the lowest plasmon lies at 12.14 eV, where that polarisation's ε₁ rises through zero and ε₂, with the free electrons' part, is 1.6.", "For light polarised in the direction in which the crystal conducts best, the ε₂ of the transitions between bands is already over 1 at 0.3 eV, the lowest energy that is looked at, so no onset is given. A clear window, in which it stays under 1 just above the plasmon, is looked for only where the plasmon lies under 5 eV.", "At 633 nm, depending on the polarisation, the reflectance runs from 72 to 78%, a contrast of 7 points by the unrounded values.", "The absorption of a small sphere of it in water has no strong, clear peak between 0.5 and 5 eV, but rises to 102 μm² per μm³ by 5 eV. The sphere's plasmon needs ε₁ near −3.5 and a small ε₂."]}, "run_times": {"this_property": ["r²SCAN single point with independent-particle optics (8 atoms, 480 k-points, 98 bands, k·p interpolation between the k-points): 1.9 min on 4 vCPUs (AMD EPYC)."]}}